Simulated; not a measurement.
{"formula": "Zr5RuRh2", "space_group": "Pbam", "property": "electric field gradients and quadrupole couplings", "method": {"name": "r²SCAN", "program": "dft", "known_error": "In our tests on 74 crystals, 83 quadrupole couplings of various elements lay typically 10% from the measured ones, and within 25% four times in five, though small ones can be far off."}, "notes": ["The gradients are for atoms at rest. Vzz is the tensor's principal value of largest size. A coupling is the size of eQVzz/h, for the isotope's tabulated quadrupole moment Q (Stone, IAEA, INDC(NDS)-0833, 2021). A site's number counts its element's sites in the structure's order."], "caution": "Some of these results are doubtful; see the notes after them.", "structure": {"cell": {"a": 5.709, "b": 11.432, "c": 4.582}, "sites": [["Zr", "2a", 0, 0, 0], ["Zr", "4g", 0.1501, 0.2664, 0], ["Zr", "4h", 0.1582, 0.62, 0.5], ["Ru", "2c", 0, 0.5, 0], ["Rh", "4h", 0.1604, 0.8868, 0.5]], "relaxed_in": "r²SCAN", "starting_structure": "a calculated one from the Alexandria database"}, "values": {"sites": {"Zr1": {"Vzz_1e21_V_per_m2": 6.17, "asymmetry": 0.24, "isotope": "91Zr", "quadrupole_coupling_size_MHz": 26.3, "highest_NQR_line_MHz": 7.79}, "Zr2": {"Vzz_1e21_V_per_m2": 4.73, "asymmetry": 0.96, "isotope": "91Zr", "quadrupole_coupling_size_MHz": 20.1, "highest_NQR_line_MHz": 5.36}, "Zr3": {"Vzz_1e21_V_per_m2": -1.55, "asymmetry": 0.0, "isotope": "91Zr", "quadrupole_coupling_size_MHz": 6.61, "highest_NQR_line_MHz": 1.98}, "Ru": {"Vzz_1e21_V_per_m2": -2.71, "asymmetry": 0.16, "Vzz_axis": "at 41° to its shortest bond (to Zr)", "isotope": "101Ru", "quadrupole_coupling_size_MHz": 30.1, "highest_NQR_line_MHz": 8.99}, "Rh": {"Vzz_1e21_V_per_m2": -2.36, "asymmetry": 0.37}}}, "ground_state": {"method": "r²SCAN", "program": "dft", "energy_above_hull_meV_per_atom": 80, "magnetic_order": "none"}, "notes_on_the_results": {"notes": ["By Löwdin's projections, Ru's d orbitals hold 7.41 electrons, and dxy + dx²−y² − (dxz + dyz)/2 − dz² is +0.01, with z along the axis of Vzz. These counts move charge from anions to cations, so they compare only between sites with like neighbours, and to about 0.03 electron. A positive imbalance makes Vzz more positive, but uneven p orbitals, which aren't counted, often outweigh it.", "At Zr1, Zr2, Zr3 and Rh, a coarser mesh of k-points may change the gradient by up to a quarter, or by 0.04 × 10²¹ V/m² where it is small.", "Where the asymmetry is near 1, Vzz's sign and axis say little."]}, "run_times": {"this_property": ["r²SCAN single point with electric field gradients, 2 runs (16 atoms): 25 s (288 k-points) and 38 s (640 k-points) on 16 vCPUs (Intel Xeon).", "r²SCAN single point (16 atoms, 288 k-points): 24 s on 16 vCPUs (Intel Xeon).", "Together these used 23 vCPU-minutes."]}}